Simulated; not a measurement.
{"formula": "Ni2FeS4", "space_group": "Fd-3m", "property": "plasma frequency and Fermi velocity", "method": {"name": "r²SCAN", "program": "The DFT code and BoltzTraP2 26.3.1", "known_error": "In our tests on 28 metals, its plasma frequencies missed the measured ones by 13% in the median and were mostly too high, most of all in the magnets Fe and FeSn, at 1.7 and 2.6 times the measured."}, "notes": ["BoltzTraP2 interpolated the bands from 104 irreducible k-points. The sums over the Fermi surface are at 300 K, without spin–orbit coupling. The plasma frequency is Drude's, unscreened. All electrons are taken to have one mean free path λ, which isn't calculated. Correlations that make electrons heavier are left out.", "These are the figures of the magnetic order that is given, and can change much with that order.", "The remaining notes are on the crystal's structure and ground state.", "Without a U, r²SCAN can turn an insulating sulfide or selenide with moments into a metal, as r²SCAN did GaV₄S₈ in our tests, though most such metals had no gap in HSE06 either.", "r²SCAN can give a metal moments that are too large, or that the real one lacks, and can choose the wrong order."], "values": {"plasma_frequency_eV": 2.22, "rms_fermi_velocity_1e5_m_per_s": 2.62, "resistivity_times_mean_free_path_1e-16_ohm_m2": 27.0, "spin_polarisation_of_current_percent": -56}, "structure": {"origin_choice": 2, "cell": {"a": 9.639}, "sites": [["Ni", "16c", 0, 0, 0], ["Fe", "8b", 0.375, 0.375, 0.375], ["S", "32e", 0.2408, 0.2408, 0.2408]], "relaxed_in": "r²SCAN", "starting_structure": "a calculated one from the Alexandria database"}, "ground_state": {"method": "r²SCAN", "program": "dft", "energy_above_hull_meV_per_atom": 0, "magnetic_order": "ferrimagnetic"}, "notes_on_the_results": {"notes": ["The mean plasma frequency is 1.04 eV for the majority spin and 1.96 eV for the minority spin, which add in squares. In these sums the two spins have 0.10 and 0.34 states per eV and atom, with root-mean-square velocities of 2.60 and 2.62 × 10⁵ m/s. With one relaxation time, the current's spin polarisation is 56%, in favour of the minority spin."]}, "run_times": {"this_property": ["r²SCAN single point with band energies, 5 runs (14 atoms, 432 k-points, spin-polarised): from 10 s (bands at 20 k-points) to 50 s (bands at 320 k-points) on 16 vCPUs (AMD EPYC), summing to 2.1 min.", "BoltzTraP2, band interpolation and Boltzmann transport, 3 runs (14 atoms, 8 bands): from 4 s (20 irreducible k-points) to 5 s (45 irreducible k-points) on 4 vCPUs (AMD EPYC), summing to 13 s.", "Together these used 35 vCPU-minutes."]}}